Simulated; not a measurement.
{"material": "amorphous Ge₁₉Te₈₁", "nominal_atomic_percent": {"Ge": 19.0, "Te": 81.0}, "how_its_cells_were_made": "A learned potential (a NEP) cooled 6 melts of about 100 atoms (starting temperature 1200 K) at 0.7 K/ps, under 0.3 GPa, and another, PET-MAD, annealed them. VASP, in r²SCAN+rVV10 without spin, then relaxed each glass's atoms and volume at 0 K. The melts were cooled under a load, which was chosen to bring six trial glasses near their measured densities. So fast a quench leaves more disorder than a real glass has, and the composition may really crystallise or unmix.", "cell": "Number 2 of 6. One cell's values scatter about the glass's.", "atoms_in_the_cell": {"Ge": 19, "Te": 81}, "structure": {"method": "A learned potential's quench, last relaxed in r²SCAN+rVV10 by our DFT code.", "cubic_cell_side_angstrom": 15.193, "positions_angstrom": {"Ge": [[12.11, 1.62, 2.92], [14.15, 12.78, 11.69], [0.44, 5.89, 1.64], [11.5, 7.25, 6.24], [13.77, 9.54, 9.9], [3.31, 7.09, 11.83], [5.88, 14.15, 9.48], [2.01, 0.94, 8.3], [2.91, 14.67, 12.32], [9.35, 8.45, 13.41], [7.34, 5.69, 14.1], [3.75, 8.14, 3.99], [10.19, 4.37, 4.5], [10.16, 12.34, 3.51], [11.9, 3.19, 7.34], [9.83, 0.51, 5.9], [13.49, 5.73, 9.45], [6.89, 13.6, 12.99], [12.24, 14.79, 8.9]], "Te": [[5.38, 8.54, 6.27], [5.97, 0.21, 7.19], [12.42, 0.95, 5.53], [14.22, 11.76, 4.79], [10.88, 5.55, 8.5], [8.49, 11.82, 1.09], [11.67, 13.45, 11.23], [0.29, 14.25, 7.19], [5.45, 5.75, 6.29], [5.15, 1.84, 14.67], [7.81, 11.41, 11.96], [3.72, 9.25, 8.75], [9.67, 14.18, 8.0], [2.28, 9.14, 14.7], [7.07, 4.77, 1.37], [13.27, 11.14, 2.3], [3.66, 6.17, 14.31], [15.05, 8.28, 12.02], [6.57, 4.5, 11.88], [0.96, 15.04, 4.11], [14.09, 7.93, 7.84], [3.66, 2.27, 1.9], [1.27, 4.8, 3.91], [0.02, 1.79, 10.04], [11.32, 10.44, 10.54], [12.67, 4.93, 5.07], [10.05, 7.7, 10.43], [11.64, 1.84, 13.74], [8.9, 2.92, 6.31], [2.41, 12.68, 6.16], [1.39, 7.35, 5.18], [7.0, 0.4, 11.33], [8.88, 6.56, 4.99], [4.77, 13.95, 3.43], [9.9, 6.01, 14.39], [6.13, 1.18, 2.95], [3.17, 13.99, 9.79], [14.61, 3.68, 7.96], [6.61, 8.3, 14.04], [10.53, 9.9, 0.26], [8.66, 14.62, 3.86], [1.15, 6.06, 10.77], [9.79, 8.26, 2.73], [8.24, 10.62, 4.95], [1.64, 10.13, 7.13], [8.92, 2.1, 14.05], [11.54, 14.59, 1.64], [3.26, 2.04, 12.73], [6.12, 12.12, 6.22], [4.51, 4.9, 2.44], [12.68, 6.89, 12.74], [3.65, 3.43, 9.44], [1.28, 4.81, 14.65], [8.53, 14.45, 14.88], [2.48, 1.85, 5.06], [10.8, 1.75, 9.69], [12.89, 7.81, 0.21], [11.87, 12.46, 6.17], [1.3, 8.37, 2.02], [3.07, 9.69, 11.6], [5.69, 6.83, 10.73], [10.03, 3.1, 2.24], [12.44, 8.45, 3.51], [8.09, 8.41, 8.63], [3.11, 10.71, 3.48], [13.82, 10.98, 13.58], [12.07, 3.42, 11.53], [14.38, 2.36, 1.92], [6.79, 11.71, 9.18], [0.3, 14.84, 12.66], [0.01, 11.71, 9.55], [4.36, 13.06, 13.78], [5.65, 10.92, 2.1], [10.02, 10.23, 7.05], [2.98, 5.1, 7.23], [1.06, 11.68, 14.73], [13.25, 4.93, 1.12], [6.39, 8.24, 1.69], [6.14, 2.67, 8.59], [14.13, 13.72, 1.21], [2.59, 14.3, 1.74]]}}, "density": {"method": "The volume that VASP's r²SCAN+rVV10 gave after the learned potential's quench.", "known_error": "It was about 4% under the measured density in 32 chalcogenide glasses and films.", "g_per_cm3": 5.55}, "thermal_conductivity": {"method": "Calculated by the harmonic theory of Allen and Feldman, in r²SCAN+rVV10 without spin, by our plane-wave PAW DFT code. That relaxed the cell's atoms again at its volume, to 0.003 eV/Å, and found its force constants by perturbation theory, at 300 eV and Γ. They were interpolated to 4×4×4 wavevectors. The long-ranged forces of the Born charges are left out in this cell, where the filled and empty levels at that k-point, which may be a defect's, lie within 0.5 eV, and the levels there are smeared by 0.05 eV. A mode's diffusivity sums its couplings to the others by the heat flux, and we gave that sum's delta function a Gaussian's standard deviation of 0.26 meV, which is four spacings of the lower half of the modes. The modes have Bose–Einstein statistics, and the structure is frozen at every temperature. Anharmonicity, the long free paths of sound waves, any electrons' heat and a film's interfaces are left out.", "known_error": "It usually reads low, and it failed its check on changes. For about 35 chalcogenide glasses and films at room temperature, it gave a median of about 0.75 of the measured value, and 0.6 to 1.15 for eight in ten. Most bulk selenides read about 0.7, as did Ge₂Sb₂Te₅, the best-measured film, while one laboratory's films and two Te-rich glasses mostly read high. It followed the changes among bulk Ge–Ga–Se glasses, but among like tellurides it did worse than assuming none. Other temperatures are unchecked, and many such glasses soften or crystallise below 600 K.", "at_300_k_w_per_m_k": 0.143, "along_x_y_and_z_at_300_k_w_per_m_k": [0.119, 0.165, 0.146], "by_temperature_w_per_m_k": {"100 K": 0.136, "150 K": 0.141, "200 K": 0.142, "250 K": 0.143, "300 K": 0.143, "400 K": 0.144, "500 K": 0.144, "600 K": 0.144}}, "run_times": ["r²SCAN+rVV10 relaxation, perturbation theory and Allen–Feldman sums in our DFT code (100 atoms): 3,066 s on 16 vCPUs (AMD EPYC)."]}